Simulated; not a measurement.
{"formula": "BiHP4O12", "space_group": "P-1", "property": "refractive index and optical absorption", "method": {"name": "r²SCAN with spin–orbit coupling, by independent particles, with the shift that would give HSE06's gap without the coupling, and without excitons, local fields or phonons", "program": "dft", "known_error": "In our tests it missed 15 measured gaps of compounds of Tl, Pb or Bi by 0.4 eV on average, mostly too low, and eight refractive indices were 4% too high."}, "notes": ["Each transition is smeared by 0.1 eV, which limits how well an onset is placed.", "The remaining notes are on the crystal's structure and ground state.", "With spin–orbit coupling a gap in r²SCAN is usually too narrow, so it needn't be nearer the real one than the gap without."], "structure": {"cell": {"a": 7.106, "b": 8.645, "c": 8.877, "alpha": 98.75, "beta": 112.02, "gamma": 107.86}, "sites": [["Bi", "2i", 0.0966, 0.2636, 0.261], ["H", "2i", 0.482, 0.8579, 0.7583], ["P", "2i", 0.0795, 0.3855, 0.6599], ["P", "2i", 0.2073, 0.1921, 0.893], ["P", "2i", 0.3884, 0.7104, 0.42], ["P", "2i", 0.4304, 0.8708, 0.1591], ["O", "2i", 0.0416, 0.0305, 0.7563], ["O", "2i", 0.1125, 0.5678, 0.696], ["O", "2i", 0.1734, 0.3156, 0.5547], ["O", "2i", 0.1709, 0.3526, 0.8421], ["O", "2i", 0.1793, 0.7372, 0.4252], ["O", "2i", 0.1927, 0.8009, 0.0421], ["O", "2i", 0.2414, 0.2122, 0.0716], ["O", "2i", 0.3226, 0.5407, 0.3012], ["O", "2i", 0.4331, 0.9385, 0.8092], ["O", "2i", 0.4429, 0.2393, 0.3985], ["O", "2i", 0.4494, 0.2286, 0.9026], ["O", "2i", 0.4783, 0.8585, 0.3452]], "relaxed_in": "r²SCAN", "starting_structure": "a measured one from the Crystallography Open Database"}, "values": {"refractive_index_at_long_wavelengths": 1.69, "electronic_permittivity": 2.87, "refractive_index_at_589_nm": 1.72, "refractive_index_at_589_nm_by_polarisation": {"at 30° from a": 1.7, "at 44° from b": 1.71, "at 48° from b": 1.74}, "birefringence_at_long_wavelengths": 0.042, "birefringence_at_589_nm": 0.044, "abbe_number": 45, "onset_of_direct_absorption_at_1_per_μm_eV": 5.61, "onset_above_band_gap_eV": 0.03, "onset_of_direct_absorption_at_10_per_μm_eV": 5.61, "direct_absorption_at_589_nm_per_μm": 0, "efficiency_of_an_ideal_solar_cell_0.5_μm_thick_by_direct_absorption_percent": 0.0}, "ground_state": {"method": "r²SCAN", "program": "dft", "energy_above_hull_meV_per_atom": 0, "magnetic_order": "none"}, "notes_on_the_results": {"notes": ["Every transition is moved up by 0.93 eV, which without the coupling would make the least direct gap 6.72 eV, as in HSE06. The coupling narrows r²SCAN's least direct gap by 1.11 eV, to 4.68 eV, which the shift makes 5.61 eV. It narrows r²SCAN's band gap by 1.12 eV, and the same change turns the 6.69 eV in HSE06 into 5.57 eV.", "All polarisations reach 1 per μm together, at 5.61 eV.", "Up to 13 eV, the mean ε₂, smoothed, has peaks of 2.5 at 5.7 eV, 1.1 at 6.4 eV, 2.5 at 8.2 eV and 3.2 at 11.5 eV.", "Without the coupling, by the same functional and shift, absorption would reach 1 per μm at 6.72 eV, which is 0.03 eV above its band gap of 6.69 eV; the spread between polarisations would be 0.10 eV; the index at 589 nm would be 1.70; the Abbe number would be 54.1; a film's efficiency would be 0.0%.", "The remaining notes are on the crystal's structure and ground state.", "Without spin–orbit coupling, a wide gap in r²SCAN of an oxide of Bi is typically within about 10% of the measured edge of absorption."]}, "run_times": {"this_property": ["r²SCAN single point (36 atoms, 24 k-points): 9 s on 16 vCPUs (AMD EPYC).", "HSE06 single point with band energies (36 atoms, 12 k-points, bands at 8 k-points): 45 s on 16 vCPUs (AMD EPYC).", "r²SCAN+SOC single point with band energies (36 atoms, 24 k-points, with a search for the band edges over many further k-points): 32 s on 16 vCPUs (AMD EPYC).", "r²SCAN+SOC single point with independent-particle optics (36 atoms, 36 k-points, 288-point k-mesh for the optics, 216 empty bands): 46 min on 32 vCPUs (AMD EPYC).", "r²SCAN single point with independent-particle optics, 2 runs (36 atoms, 36 k-points, 108 empty bands): 3.5 min (288-point k-mesh for the optics) and 5.0 min on 16 vCPUs (AMD EPYC).", "Together these used 27 vCPU-hours."]}}